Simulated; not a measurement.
{"formula": "La3InGa2", "space_group": "P4/mmm", "property": "optical response and colour of a metal", "method": {"name": "r²SCAN", "program": "dft", "known_error": "In our tests on 21 metals, its reflectance near 633 nm missed the measured one by 4 percentage points in the median, but by 19 to 28 in copper, TiN and AuAl₂, and in an earlier test by 38 in VN."}, "notes": ["The spectrum is that of independent particles, without local fields or spin–orbit coupling. The free electrons' damping isn't calculated, but taken as 0.1 eV. The transitions between bands are smeared by 0.1 eV, and their lifetimes, which would smooth peaks and dips, are left out.", "A reflectance is a flat surface's at normal incidence, and the colour is that of its mirror reflection in daylight. They and ε are means over polarisations. The film is free-standing and has that mean ε, and the sunlight is AM1.5G. The sphere is far smaller than the wavelength, and a value for a range is a mean over photon energy. The dip is the lowest clear local minimum from 390 to 750 nm, and its place is only rough.", "r²SCAN misplaces the f levels of La, so the transitions from or to them are unreliable.", "The lowest plasmon is taken as the first energy at which ε₁ rises through zero with an ε₂ under 2, or under 5 if that zero is sharp. The strongest peak of energy loss can lie far higher. Over 8 eV ε₁ often grazes zero, so the plasmon can be many eV wide, and another zero could have counted. Its energy hasn't been tested against measurement."], "structure": {"cell": {"a": 3.824, "c": 11.567}, "sites": [["La", "1a", 0, 0, 0], ["La", "2g", 0, 0, 0.3202], ["In", "1d", 0.5, 0.5, 0.5], ["Ga", "2h", 0.5, 0.5, 0.1602]], "relaxed_in": "r²SCAN", "starting_structure": "a calculated one from the Alexandria database"}, "values": {"unscreened_plasma_energy_of_free_electrons_eV": 3.28, "least_unscreened_plasma_energy_over_polarisations_eV": 2.87, "polarisation_of_plasmon_and_onset": "across c", "lowest_plasmon_eV": 12.15, "interband_onset_eV": null, "reflectance_percent": {"450 nm": 60, "550 nm": 63, "633 nm": 58, "650 nm": 58}, "permittivity_at_633_nm": {"ε1": -2.7, "ε2": 22}, "dip_in_reflectance": {"wavelength_nm": 630, "reflectance_percent": 58}, "interband_ε2": {"0.5 eV": 21, "0.75 eV": 40, "1 eV": 49, "1.25 eV": 48, "1.5 eV": 37, "2 eV": 23, "3 eV": 10, "5 eV": 6.7}, "plasmonic_quality_−ε1/ε2_at_633_nm": 0.12, "colour_CIELAB": {"L*": 83, "a*": -5, "b*": 1, "C*": 5}, "sunlight_absorbed_by_an_opaque_piece_percent": 37, "daylight_through_a_10_nm_film_percent": 19, "width_of_hyperbolic_range_eV": 0.0, "absorption_of_a_small_sphere_in_water_um2_per_um3": {"400 to 700 nm": 17, "700 to 1350 nm": 3.7}, "mean_interband_ε2_from_800_to_2500_nm": 42}, "ground_state": {"method": "r²SCAN", "program": "dft", "energy_above_hull_meV_per_atom": 56, "magnetic_order": "none"}, "notes_on_the_results": {"notes": ["The free electrons' plasma energy is 3.28 eV (3.5 across c and 2.9 along c). The plasmon is given for light polarised across c, where the crystal conducts best. That polarisation's ε₁ first rises through zero at 0.47 eV, but with an ε₂ of 24 that is too damped to count as a plasmon. The lowest zero that is sharp, or has little loss, is the plasmon at 12.15 eV.", "Up to 8 eV, the mean ε₂ of the transitions between bands has local peaks of 49 at 1.0 eV and 6.7 at 5.0 eV. For light polarised across c, the ε₂ of the transitions between bands is already over 1 at 0.3 eV, the lowest energy that is looked at, so no onset is given. A clear window, in which it stays under 1 just above the plasmon, is looked for only where the plasmon lies under 5 eV.", "At 633 nm, depending on the polarisation, it reflects 57% across c and 60% along c, a contrast of 3 points.", "Between 0.5 and 5 eV, a small sphere of it in water absorbs with its most prominent peak at 4.27 eV, where its cross-section for each volume is 95 μm² per μm³ and ε is −2.8 + 4.7i. The sphere's plasmon needs ε₁ near −3.5 and a small ε₂."]}, "run_times": {"this_property": ["r²SCAN single point with independent-particle optics (6 atoms, 384 k-points, 192-point k-mesh for the optics, 121 bands, k·p interpolation between the k-points): 40 s on 4 vCPUs (AMD EPYC)."]}}